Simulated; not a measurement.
{"material": "amorphous SiO₂/largely crystalline HfO₂ with an oxide layer of 50% Mo and 50% Tm", "family": "dipole layers between amorphous silica and largely crystalline hafnia", "design": {"dopant": "Mo", "codopant": "Tm", "share": 50}, "added_cations_1e14_per_cm2": {"Mo": 3.63, "Tm": 3.63}, "method": "Learned potentials made this structure. NEP89 quenched the two films, and PET-MAD relaxed them, and then, with every mass set to 25 u, melted the middle of the stack at 5000 K, held it at 3200 K for 4.5 ps, cooled it to 1400 K in 9 ps and then to 100 K, and relaxed it. r²SCAN in our DFT code at 500 eV (PAW, Γ point, dipole correction) then relaxed it for up to 12 steps, towards 0.12 eV/Å. Atoms tagged 0 stayed where the potentials put them, and those tagged 2 moved as one body. The undoped stacks' and crystalline oxides' values were calculated beforehand in our DFT code, with the same PAW files. A threshold shift is the vacuum step of a blank, which is the same stack with a layer of HfO₂, less this stack's. The learned potential is poor for open 4f shells, so it melted Lu in place of Tm, and only the DFT relaxation tells the two apart. There Tm is trivalent, with its 4f electrons held in the core, so their levels are left out of the gap.", "check_against_measurements": "This method missed its check: for six elements, differences between mean shifts were 0.32 V off, where 0.25 was allowed and predicting no change gives 0.44. That supports a large change's direction, and not its size. The other quantities are unchecked. No measured shift was compared for Mo. No measured shift was compared for Tm.", "limits": "There is no silicon channel, gate metal or fixed charge, and the layer was put at the interface by hand. The potentials have no explicit long-range electrostatics. PET-MAD's energies favour large dipoles more than r²SCAN's do, so it probably exaggerates differences between layers. The slab's free faces can set its gap. The melt's height is fixed by an assumed volume for each oxide, which the added thickness mostly repeats.", "note": "This is one small glass. Its step scatters from glass to glass by 0.6 to 1.2 V, depending on the layer, so only the mean of many is a prediction. A state's shares are as our DFT code divides it among the atoms, and another division would give other shares.", "caution": "Some of these results are doubtful; see the notes after them.", "zero_of_the_shifts": "The blank only adds HfO₂ to HfO₂, which should shift nothing, yet its vacuum step lies 0.26 ± 0.05 V from that of the stack with no layer, for an unknown cause. So the zero of these shifts is unsure by about that much, and those from the blank were mostly more negative than the measured ones. This layer's mean shift is negative from the blank and positive from the stack with no layer, so the calculation doesn't show which way it moves a threshold.", "threshold_shift_of_all_cells_V": {"mean": -0.023, "standard_error": 0.073, "cells": 126, "mean_from_the_stack_with_no_layer": 0.239}, "r2SCAN": {"vacuum_step_hafnia_less_silica_eV": -0.653, "slab_gap_eV": 1.767, "highest_filled_state_shares": {"O": 0.96, "Si": 0.0, "Hf": 0.04, "Mo": 0.0, "Tm": 0.0}, "lowest_empty_state_shares": {"O": 0.36, "Si": 0.01, "Hf": 0.03, "Mo": 0.6, "Tm": 0.01}, "threshold_shift_V": -1.35, "largest_force_left_eV_per_angstrom": 0.104, "dopants": {"Mo": {"effective_coordination_number": 4.25, "oxygen_bond_angstrom": 1.812, "share_of_its_oxygens_on_Si": 0.16, "share_of_its_oxygens_on_Hf": 0.63}, "Tm": {"effective_coordination_number": 5.39, "oxygen_bond_angstrom": 2.217, "share_of_its_oxygens_on_Si": 0.5, "share_of_its_oxygens_on_Hf": 0.35}}, "Si_O_Si_bridges": 41, "oxygens_on_one_Si": 14, "O_O_bonds": 0}, "structure_from_the_learned_potentials": {"cell_angstrom": [10.5, 10.5, 31.0], "elements": "O O Si O Si Si Si O O O O Si O O O O O O O Si O Si O Si O Si Si O O Si O Si O O O O O Si O O Si O Si Si O O Si O O O O Si Si O O O Si O Si O O O O O O O O Si O Si Si O Hf O O Hf O Hf O O Hf O Hf O O O O O Hf Hf O O Hf O O O O Hf O O Hf O O O O O O O Hf Hf O O O O Hf O Hf O Hf Hf O O Hf Hf Hf O O Hf O O Hf O Hf O O O O Hf O Hf O O O O O Mo O O O O Tm O Mo O O O O Tm O O Tm O O Mo Tm Mo O O O O", "tags": "01110001101101101001010101101101101111000100010111111011000110001001110122111111122221211221121121211211112212212122222112221121222221112211212111111111111111111111111111", "positions_angstrom": [[1.367, 3.552, 9.398], [2.429, 2.5, 13.808], [7.956, 6.048, 10.832], [4.904, 3.631, 11.451], [2.68, 0.043, 7.602], [1.785, 3.06, 7.901], [7.221, 2.867, 6.286], [4.534, 9.075, 13.486], [9.262, 7.149, 10.918], [1.906, 1.447, 7.834], [5.727, 10.285, 11.363], [4.377, 9.737, 12.049], [5.672, 4.278, 8.989], [2.033, 8.318, 15.174], [6.973, 5.204, 16.963], [3.459, 10.0, 8.948], [3.412, 0.513, 12.121], [0.466, 3.497, 6.976], [2.461, 7.602, 8.928], [2.153, 1.236, 12.814], [6.526, 1.433, 5.885], [7.666, 4.928, 18.376], [8.234, 2.994, 7.638], [6.923, 0.416, 10.505], [9.153, 5.465, 6.908], [6.933, 6.2, 13.627], [6.737, 3.107, 13.805], [6.089, 9.77, 7.119], [9.968, 3.559, 11.238], [9.346, 2.933, 12.595], [8.081, 5.749, 9.227], [10.481, 8.277, 11.027], [1.564, 1.998, 11.466], [5.876, 3.805, 6.499], [5.318, 2.284, 13.807], [1.252, 7.37, 11.536], [7.063, 6.736, 12.074], [1.077, 3.429, 10.955], [10.291, 7.312, 8.222], [7.688, 7.738, 7.697], [4.943, 3.433, 7.81], [8.574, 10.174, 14.129], [8.811, 6.591, 8.029], [9.366, 3.856, 6.756], [3.839, 0.305, 6.455], [3.801, 8.542, 11.079], [5.399, 0.698, 6.851], [1.426, 0.185, 13.808], [10.186, 5.234, 16.042], [0.452, 6.237, 13.685], [3.098, 6.246, 13.28], [1.644, 6.169, 12.557], [9.825, 5.368, 14.503], [5.242, 8.067, 8.909], [9.729, 3.916, 13.807], [1.778, 4.674, 11.826], [3.756, 8.474, 9.48], [8.5, 3.417, 5.367], [6.584, 8.789, 8.286], [7.37, 4.523, 11.056], [4.862, 9.732, 22.011], [1.533, 9.385, 7.306], [3.312, 3.668, 7.599], [7.314, 9.8, 9.335], [7.756, 2.663, 12.669], [0.505, 9.265, 9.699], [5.182, 1.82, 8.041], [9.133, 0.064, 12.682], [8.442, 6.174, 14.233], [6.148, 3.573, 10.437], [1.046, 8.33, 8.485], [10.131, 9.28, 12.288], [8.445, 9.61, 24.099], [4.947, 0.546, 25.626], [4.747, 4.334, 21.961], [6.58, 0.123, 21.394], [8.676, 6.205, 18.676], [3.374, 4.569, 17.374], [5.212, 7.319, 21.178], [8.084, 9.758, 17.45], [10.143, 8.556, 21.497], [10.193, 5.478, 23.818], [1.441, 4.359, 24.103], [3.195, 0.222, 23.814], [3.194, 5.47, 23.808], [5.968, 6.962, 14.664], [10.195, 0.228, 23.806], [9.91, 1.499, 21.011], [5.622, 6.661, 16.771], [6.695, 6.946, 25.2], [1.443, 0.544, 25.627], [0.107, 3.7, 19.614], [0.13, 3.927, 17.462], [1.441, 2.986, 25.577], [2.316, 1.349, 20.54], [6.543, 4.538, 19.565], [4.94, 2.988, 25.581], [5.642, 2.605, 19.386], [3.193, 2.944, 23.621], [10.445, 6.689, 21.05], [6.017, 9.738, 17.77], [8.442, 5.798, 25.633], [3.81, 3.69, 19.658], [8.384, 9.634, 21.906], [1.658, 5.299, 18.346], [1.465, 9.181, 21.89], [10.194, 8.201, 23.62], [6.694, 8.199, 23.616], [4.819, 5.631, 20.401], [10.195, 6.948, 25.205], [4.944, 5.797, 25.622], [6.849, 7.78, 17.976], [10.195, 2.952, 23.619], [7.426, 1.829, 20.123], [3.195, 6.943, 25.196], [3.194, 8.196, 23.612], [10.196, 1.694, 25.201], [6.696, 0.227, 23.809], [6.695, 1.692, 25.204], [3.351, 2.895, 21.573], [8.657, 3.917, 21.686], [8.446, 0.545, 25.627], [1.444, 9.61, 24.098], [3.195, 1.693, 25.205], [1.198, 5.37, 20.353], [9.752, 8.698, 19.39], [8.444, 8.24, 25.573], [3.491, 8.26, 21.526], [4.944, 8.238, 25.57], [8.446, 2.986, 25.575], [4.944, 4.355, 24.102], [6.695, 5.474, 23.811], [8.445, 4.362, 24.105], [6.336, 9.78, 19.714], [1.728, 4.117, 21.828], [5.027, 3.111, 17.509], [1.447, 8.238, 25.571], [4.946, 9.609, 24.098], [4.617, 5.95, 18.402], [3.751, 7.766, 14.737], [1.446, 5.797, 25.628], [9.706, 7.824, 16.626], [6.689, 2.948, 23.624], [5.057, 1.722, 21.093], [2.884, 6.427, 20.732], [8.781, 8.069, 18.04], [3.859, 1.02, 15.793], [9.942, 1.471, 12.888], [8.562, 3.561, 18.378], [10.455, 10.399, 16.045], [0.195, 8.983, 14.65], [7.212, 2.676, 15.278], [5.134, 2.169, 15.806], [6.369, 0.984, 16.811], [1.797, 0.47, 17.876], [6.298, 4.671, 13.649], [6.678, 2.004, 10.207], [8.583, 0.908, 15.996], [3.765, 6.105, 16.062], [4.508, 0.778, 18.594], [3.852, 3.997, 13.213], [4.185, 3.74, 15.455], [3.056, 9.126, 19.665], [9.083, 2.837, 20.41], [1.448, 1.373, 15.743], [2.868, 0.328, 19.203], [4.852, 8.606, 16.532], [10.079, 2.383, 16.364], [8.254, 0.288, 11.394], [1.955, 3.184, 16.949]]}, "structure_after_r2SCAN": {"cell_angstrom": [10.5, 10.5, 31.0], "elements": "O O Si O Si Si Si O O O O Si O O O O O O O Si O Si O Si O Si Si O O Si O Si O O O O O Si O O Si O Si Si O O Si O O O O Si Si O O O Si O Si O O O O O O O O Si O Si Si O Hf O O Hf O Hf O O Hf O Hf O O O O O Hf Hf O O Hf O O O O Hf O O Hf O O O O O O O Hf Hf O O O O Hf O Hf O Hf Hf O O Hf Hf Hf O O Hf O O Hf O Hf O O O O Hf O Hf O O O O O Mo O O O O Tm O Mo O O O O Tm O O Tm O O Mo Tm Mo O O O O", "tags": "01110001101101101001010101101101101111000100010111111011000110001001110122111111122221211221121121211211112212212122222112221121222221112211212111111111111111111111111111", "positions_angstrom": [[1.367, 3.552, 9.398], [2.631, 2.445, 13.848], [8.058, 5.997, 10.841], [4.992, 3.616, 11.473], [2.68, 0.043, 7.602], [1.785, 3.06, 7.901], [7.221, 2.867, 6.286], [4.663, 9.009, 13.488], [9.396, 7.06, 10.904], [1.906, 1.447, 7.834], [5.86, 10.214, 11.414], [4.49, 9.69, 12.064], [5.672, 4.278, 8.989], [2.266, 8.302, 15.234], [7.283, 5.126, 16.943], [3.459, 10.0, 8.948], [3.577, 0.507, 12.103], [0.466, 3.497, 6.976], [2.461, 7.602, 8.928], [2.328, 1.221, 12.813], [6.526, 1.433, 5.885], [8.011, 4.824, 18.338], [8.234, 2.994, 7.638], [7.001, 0.397, 10.53], [9.153, 5.465, 6.908], [7.155, 6.14, 13.674], [6.931, 3.061, 13.788], [6.089, 9.77, 7.119], [10.115, 3.573, 11.29], [9.537, 2.885, 12.629], [8.081, 5.749, 9.227], [10.569, 8.227, 11.035], [1.732, 2.027, 11.493], [5.876, 3.805, 6.499], [5.527, 2.234, 13.804], [1.37, 7.364, 11.559], [7.251, 6.683, 12.128], [1.213, 3.445, 10.976], [10.291, 7.312, 8.222], [7.688, 7.738, 7.697], [4.943, 3.433, 7.81], [8.722, 10.159, 14.147], [8.811, 6.591, 8.029], [9.366, 3.856, 6.756], [3.839, 0.305, 6.455], [3.846, 8.543, 11.077], [5.399, 0.698, 6.851], [1.61, 0.132, 13.767], [10.488, 5.152, 16.06], [0.647, 6.19, 13.701], [3.269, 6.236, 13.303], [1.828, 6.164, 12.56], [10.06, 5.288, 14.54], [5.242, 8.067, 8.909], [9.954, 3.826, 13.861], [1.943, 4.685, 11.81], [3.756, 8.474, 9.48], [8.5, 3.417, 5.367], [6.584, 8.789, 8.286], [7.437, 4.482, 11.029], [5.286, 9.582, 21.996], [1.533, 9.385, 7.306], [3.312, 3.668, 7.599], [7.314, 9.8, 9.335], [7.945, 2.654, 12.644], [0.505, 9.265, 9.699], [5.182, 1.82, 8.041], [9.24, 0.021, 12.681], [8.663, 6.073, 14.274], [6.202, 3.552, 10.425], [1.046, 8.33, 8.485], [10.208, 9.216, 12.291], [8.873, 9.427, 24.083], [5.375, 0.362, 25.61], [5.157, 4.164, 21.944], [6.989, 0.006, 21.412], [9.006, 6.112, 18.64], [3.701, 4.466, 17.394], [5.625, 7.181, 21.148], [8.399, 9.661, 17.424], [10.545, 8.419, 21.489], [10.621, 5.295, 23.802], [1.869, 4.176, 24.087], [3.623, 0.039, 23.799], [3.622, 5.286, 23.792], [6.22, 6.936, 14.697], [10.623, 0.044, 23.791], [10.273, 1.419, 21.025], [5.921, 6.587, 16.8], [7.123, 6.762, 25.184], [1.871, 0.361, 25.612], [0.452, 3.614, 19.611], [0.477, 3.839, 17.472], [1.868, 2.803, 25.561], [2.693, 1.202, 20.509], [6.913, 4.412, 19.535], [5.368, 2.804, 25.565], [6.012, 2.457, 19.367], [3.621, 2.76, 23.605], [10.826, 6.558, 21.021], [6.345, 9.641, 17.785], [8.87, 5.615, 25.618], [4.196, 3.555, 19.663], [8.797, 9.495, 21.889], [2.005, 5.203, 18.353], [1.879, 9.027, 21.864], [10.622, 8.018, 23.604], [7.122, 8.016, 23.601], [5.215, 5.487, 20.409], [10.623, 6.765, 25.19], [5.372, 5.613, 25.606], [7.171, 7.692, 17.978], [10.623, 2.768, 23.604], [7.813, 1.735, 20.108], [3.623, 6.76, 25.18], [3.622, 8.012, 23.596], [10.624, 1.511, 25.185], [7.124, 0.043, 23.794], [7.123, 1.509, 25.189], [3.742, 2.739, 21.562], [9.036, 3.813, 21.714], [8.874, 0.361, 25.611], [1.872, 9.426, 24.083], [3.623, 1.509, 25.189], [1.592, 5.245, 20.367], [10.099, 8.581, 19.377], [8.872, 8.056, 25.557], [3.904, 8.118, 21.509], [5.372, 8.054, 25.554], [8.874, 2.803, 25.559], [5.372, 4.172, 24.086], [7.123, 5.291, 23.795], [8.873, 4.178, 24.089], [6.73, 9.718, 19.703], [2.13, 3.963, 21.814], [5.361, 3.008, 17.509], [1.874, 8.055, 25.556], [5.374, 9.426, 24.083], [4.952, 5.826, 18.408], [3.978, 7.72, 14.819], [1.874, 5.614, 25.613], [10.024, 7.746, 16.598], [7.117, 2.764, 23.608], [5.447, 1.568, 21.071], [3.284, 6.283, 20.759], [9.116, 7.977, 18.026], [4.201, 0.908, 15.768], [10.1, 1.403, 12.858], [8.917, 3.467, 18.337], [10.71, 10.316, 16.023], [0.422, 8.904, 14.618], [7.439, 2.599, 15.248], [5.457, 2.081, 15.828], [6.683, 0.924, 16.854], [2.135, 0.272, 17.85], [6.487, 4.626, 13.679], [6.728, 1.977, 10.213], [8.885, 0.861, 16.015], [4.054, 6.018, 16.072], [4.842, 0.663, 18.587], [4.042, 3.979, 13.293], [4.463, 3.638, 15.499], [3.466, 8.968, 19.638], [9.441, 2.747, 20.418], [1.766, 1.249, 15.781], [3.217, 0.163, 19.179], [5.124, 8.528, 16.574], [10.422, 2.317, 16.352], [8.355, 0.262, 11.392], [2.29, 3.051, 17.001]]}, "notes_on_the_results": {"known_limit": "Where our DFT code holds a lanthanide's 4f shell in the core, it uses pslibrary's PAW files with an added f projector. That projector was set by agreement with VASP, so a repeat in VASP isn't wholly independent. "}, "run_times": ["melt and quench of 2 cells with the learned potential PET-MAD, 64 runs (170 atoms): 2,460 to 6,256 s each on 4 vCPUs (AMD EPYC, Intel Xeon).", "r²SCAN relaxation in our DFT code, 127 runs (170 atoms): 142 to 1,276 s each on 16 vCPUs (AMD EPYC, Intel Xeon).", "HSE06 single point in our DFT code, 4 runs (170 atoms): 620 to 1,234 s each on 16 vCPUs (AMD EPYC, Intel Xeon)."]}